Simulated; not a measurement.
{"formula": "Pb2O3", "space_group": "R-3", "property": "relaxed structure and formation energy", "method": {"name": "r²SCAN", "program": "dft", "known_error": "On layered and molecular crystals in our tests, it missed measured formation enthalpies by 0.09 eV per atom on average, and without dispersion forces made volumes 4% too large. Its competing phases and elements may have used any of our builds. Put on one zero, their energies agreed within 0.13 meV per atom in nine of ten, but about one magnetic run in fifty ended in another state."}, "notes": ["The values with spin–orbit coupling rest on a further run, with no atom moved. All the others leave it out. In our tests on four compounds of Pb, formation energies lay 0.12 eV per atom below measured enthalpies on average without the coupling, and 0.03 below with it.", "The hull is built from a list of measured and predicted phases of these elements, in the same method. Most of those were relaxed by a learned potential and then loosely by DFT, which in a few left the potential's cell as it was.", "Without spin–orbit coupling, which lowers free atoms of Tl, Pb, Bi and Po, the cohesive energy is too high.", "A label such as Pb1 counts that element's sites, in the structure's order.", "The formation energy is relative to fcc Pb and O₂ molecules.", "The gap in r²SCAN is typically 20 to 30% too narrow, by our tests."], "structure": {"cell": {"a": 5.693, "c": 19.052}, "sites": [["Pb", "6c", 0, 0, 0.1173], ["Pb", "6c", 0, 0, 0.3356], ["O", "18f", 0.0042, 0.3578, 0.938]], "relaxed_in": "r²SCAN", "before_relaxation": {"source": "a calculated one from the Open Quantum Materials Database", "space_group": "R-3", "cell": {"a": 5.883, "c": 16.605}, "sites": [["Pb", "6c", 0, 0, 0.1325], ["Pb", "6c", 0, 0, 0.3456], ["O", "18f", 0.0206, 0.3891, 0.9261]]}}, "values": {"formation_energy_eV_per_atom": -1.076, "energy_above_hull_meV_per_atom": 30, "cohesive_energy_eV_per_atom": 3.91, "band_gap_eV": 2.04, "gap_is_direct": false, "least_direct_gap_eV": 2.39, "density_g_per_cm3": 8.61, "volume_Å3_per_atom": 17.83, "magnetic_order": "none", "formation_energy_with_spin_orbit_eV_per_atom": -0.972, "band_gap_with_spin_orbit_eV": 1.98, "least_direct_gap_with_spin_orbit_eV": 2.34, "dimensions_of_bonding": 2, "is_polar": false, "nearest_neighbours_Å": {"Pb–O": 2.18}, "neighbours": {"Pb1": "3 O at 2.28 Å [PbO₃ trigonal pyramid]", "Pb2": "6 O (3 at 2.18 and 3 at 2.19 Å) [PbO₆ octahedron, angles 82 to 95°]", "O": "3 Pb (1 at 2.18, 1 at 2.19 and 1 at 2.28 Å)"}, "shortest_distances_of_other_pairs_Å": {"Pb–Pb": 3.29}, "lowest_mixture_of_other_formulas": [{"formula": "Pb3O4", "space_group": "P4_2/mbc", "share_of_atoms": 0.7, "formation_energy_eV_per_atom": -1.166, "structure_is_from": "the Materials Project"}, {"formula": "PbO2", "space_group": "P4_2/mnm", "share_of_atoms": 0.3, "formation_energy_eV_per_atom": -0.964, "structure_is_from": "the Materials Project"}], "energy_above_that_mixture_meV_per_atom": 30}, "measured": ["Measured on Pb2O3 (monoclinic, P21/c): density 10.05 g/cm³.", "Measured on Pb2O3 (monoclinic, P21/c): density 9.95 g/cm³.", "Measured on Pb2O3 (P21/c): formation enthalpy -491.7 kJ/mol (298 K).", "Measured on Pb2O3 (P21/c): formation enthalpy -491.7 kJ/mol, or -1.019 eV/atom (298 K).", "Measured on Pb2O3 (P21/c): volume 15.28 Å³/atom (diffraction)."], "notes_on_the_results": {"notes": ["DFT reaches this structure both by itself and after a learned potential has taken the relaxation's first steps. No distortion of lower symmetry was looked for, except any that an order of spins or orbitals brings, so the crystal may be unstable against one.", "Through its 3 O, Pb1 shares corners with 6 Pb (Pb–O–Pb 125 to 127°). Through its 6 O, Pb2 shares edges with 3 Pb, and corners with 6 Pb (Pb–O–Pb 125 to 127°).", "The strongest bonds, judged by their lengths, form layers, and the shortest contact between those is Pb–O at 3.45 Å.", "Another structure of this formula, one from the Materials Project in space group P2_1/c, lies 21 meV per atom below the crystal. That structure has a formation energy of −1.097 eV per atom and 15.6 Å³ per atom, and is listed with 20 atoms in its primitive cell. On its own mesh of k-points, that structure's gap is 1.4 eV in r²SCAN. The Materials Project or the COD lists a sample in that space group.", "No moments survive from a start with parallel spins.", "The band gap is indirect, from a point near k = (0.63, −0.38, 0.8) to the zone-boundary point k = (0, 0, 1.5). The least direct gap lies at a point near k = (0.09, 0.06, 1.49). Here k is in the reciprocal axes of the conventional cell."]}, "run_times": {"relaxation_and_ground_state": ["The learned potential PET-MAD, first guess at the structure, which DFT may not use (10 atoms): 15 s on 4 vCPUs (AMD EPYC).", "r²SCAN single point, 3 runs (10 atoms): from 4 s (36 k-points) to 8 s (4×4×4 k-mesh, spin-polarised) on 4 vCPUs (AMD EPYC), summing to 20 s.", "r²SCAN relaxation, 3 runs (10 atoms): from 7 s (50 k-points, 3 steps) to 15 s (4×4×4 k-mesh, 9 steps) on 4 vCPUs (AMD EPYC), summing to 34 s.", "r²SCAN relaxation (10 atoms, 245 k-points, 2 steps): 5 s on 16 vCPUs (AMD EPYC).", "r²SCAN single point with band energies, 3 runs (10 atoms, 4×4×4 k-mesh): from 6 s (bands at 15 k-points) to 11 s (bands at 69 k-points) on 4 vCPUs (AMD EPYC), summing to 26 s.", "r²SCAN+SOC single point with band energies (10 atoms, 36 k-points, bands at 12 k-points): 8 s on 16 vCPUs (AMD EPYC).", "Together these used 9.8 vCPU-minutes."]}}